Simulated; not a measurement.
{"formula": "La2RhAg", "space_group": "P2_1/m", "property": "electric field gradients and quadrupole couplings", "method": {"name": "r²SCAN", "program": "dft", "known_error": "In our tests on 74 crystals, 83 quadrupole couplings of various elements lay typically 10% from the measured ones, and within 25% four times in five, though small ones can be far off."}, "notes": ["The gradients are for atoms at rest. Vzz is the tensor's principal value of largest size. A coupling is the size of eQVzz/h, for the isotope's tabulated quadrupole moment Q (Stone, IAEA, INDC(NDS)-0833, 2021). A site's number counts its element's sites in the structure's order."], "caution": "Some of these results are doubtful; see the notes after them.", "structure": {"cell": {"a": 6.117, "b": 4.498, "c": 8.284, "beta": 110.73}, "sites": [["La", "2e", 0.2164, 0.25, 0.1615], ["La", "2e", 0.2478, 0.25, 0.7237], ["Rh", "2e", 0.6969, 0.25, 0.0426], ["Ag", "2e", 0.6564, 0.25, 0.5362]], "relaxed_in": "r²SCAN", "starting_structure": "a guess, made by putting other elements into another crystal's structure, and relaxing or resizing it with learned potentials"}, "values": {"sites": {"La1": {"Vzz_1e21_V_per_m2": -3.72, "asymmetry": 0.58, "Vzz_axis": "along b", "isotope": "139La", "quadrupole_coupling_size_MHz": 18.5, "highest_NQR_line_MHz": 3.83}, "La2": {"Vzz_1e21_V_per_m2": 2.67, "asymmetry": 0.06, "Vzz_axis": "along a", "isotope": "139La", "quadrupole_coupling_size_MHz": 13.3, "highest_NQR_line_MHz": 2.85}, "Rh": {"Vzz_1e21_V_per_m2": -5.53, "asymmetry": 0.61}, "Ag": {"Vzz_1e21_V_per_m2": 6.64, "asymmetry": 0.46}}}, "ground_state": {"method": "r²SCAN", "program": "dft", "energy_above_hull_meV_per_atom": 0, "magnetic_order": "none"}, "notes_on_the_results": {"notes": ["At Rh and Ag, a coarser mesh of k-points may change the gradient by up to a quarter, or by 0.04 × 10²¹ V/m² where it is small."]}, "run_times": {"this_property": ["r²SCAN single point with electric field gradients, 2 runs (8 atoms): 20 s (880 k-points) and 36 s (1,820 k-points) on 16 vCPUs (AMD EPYC)."]}}